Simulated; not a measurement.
{"step": "ScBr* + H* → Sc* + HBr*", "face": "Al₃Sc(111)", "about": "Part of a network of reactions for the thermal atomic layer deposition of Al3Sc on itself. The slab was cut from the crystal at rev-vdW-DF2's lattice (a = 4.094 Å), and is 7.3 Å thick, with its lowest 50% of atoms held and Al and Sc outermost. In rev-vdW-DF2 it had the lowest surface energy of 9 endings of 5 low-index faces that aren't polar, each in its smallest cell, at chemical potentials midway between those of the film's equilibria with its two neighbouring solids. In rev-vdW-DF2's tests of this slab with Cl, CO and an adatom, a finer k-mesh than the energies' moved an energy of adsorption by up to 0.03 eV (2.3%), a wider cell (where the site was the same) by 0.04 eV (2.8%), and more held layers by 0.11 eV (7.6%), where the percentages are of those energies' mean size.", "method": "Plane-wave PAW DFT in our DFT code. rev-vdW-DF2 made the structures and vibrations, from starts that learned potentials proposed, and r²SCAN+rVV10, optB88-vdW and RPBE are single points on those structures. optB88-vdW is close kin to rev-vdW-DF2, so their agreement shows little, and RPBE has no dispersion, so it binds large fragments too weakly. A star marks what is adsorbed. Each fragment is alone in its cell on a clean face, where a film that grows is crowded and rough. Energies are electronic, with no zero-point energy unless they say so. The slab is Al48Sc16, with its lowest 32 atoms held, in a cell of 1.16 nm² by 27.5 Å, with a dipole correction. Its k-mesh is 2×2 shifted for structures and 3×3 shifted for energies, which are extrapolated from a Gaussian smearing of 0.2 eV. Each energy had a search for lower electronic states. rev-vdW-DF2's also tested for a magnet, and the other methods have spin only where it found one. Wavenumbers are with the slab held still, so by the reduced mass the stretch of a bond to one of its atoms is too low, by up to about half where that atom is much the lighter. Reactants and products are each at their lowest found, and apart, from runs that aren't among those timed here. Atoms count as bonded within 1.22 times the sum of their covalent radii plus 0.1 Å, and hollows of different stacking aren't told apart.", "search": "The learned potential PET-MAD began 36 scans and 80 guesses with the bonds half made, and refined the lowest. Another learned potential climbed from 32 copies of the lowest tops. DFT tried 2 of the lowest paths, and a lower one may exist. Moves between sites and conformers are taken to be faster than the step. One calculator jumped between all these structures, which is the likely cause of any warning on its trajectory's energy.", "known_errors": ["Against 15 barriers of small molecules on Ru, Rh, Ir and NiAl, derived from measurements (three are those of functionals that match molecular beams, one of them RPBE), the mean absolute error was 0.41 eV (46% of the mean size) in rev-vdW-DF2, 0.50 (55%) in r²SCAN+rVV10, 0.35 (39%) in optB88-vdW and 0.16 (18%) in RPBE. On average rev-vdW-DF2 put the 7 from the gas 0.56 eV (77%) too low, the 5 splittings on the surface 0.29 eV (31%) too low and the 3 recombinations 0.28 eV (22%) too high. In rev-vdW-DF2, 29 differences between them of over 0.2 eV (0.87 on average) were 58% off, and 86% had the right sign. So rev-vdW-DF2 missed our pass mark (0.2 eV and 25%, with differences under 50% off and 85% right in sign). RPBE met it. Trends between faces are barely tested. No measured case had a halogen, a precursor or a large ligand, or was on Mo or a silicide.", "In all 26 whole reactions that were checked against tabulated enthalpies (of metal halides, carbonyls and RuO₄), all four methods put the way from the gaseous precursor to the film too far uphill, by a mean 1.6 to 1.9 eV a molecule (47% to 57% of the mean size). Their spread doesn't show this error, and how it's shared among the steps is unknown.", "A random 162 steps were searched again on PET-MAD alone, about three times as hard and from another seed. In rev-vdW-DF2 its top was over 0.1 eV lower (about 14% of a typical barrier) in 24, and that much higher in 11. Only 10 of the lower ones were converged saddles that lead to the products, and those were at most 0.5 eV lower.", "As a test of the program alone, VASP made r²SCAN+rVV10 single points on the same structures for 1099 steps of smaller fragments without spin. Its barriers differed from our DFT code's by a mean 0.004 eV (0.6% of their mean size), and by at most 0.03."], "outcome": "On the lowest proposed path DFT found no saddle, and its products relaxed straight back to the reactants. The path may rise further, so the barrier is a lower bound for it. The top is no stationary point: DFT relaxed it with its reacting coordinates held where PET-MAD's path was highest, and with springs on any other bond within the adsorbate that was about to part.", "top_above_the_reactants_eV": {"rev-vdW-DF2": 3.01, "r²SCAN+rVV10": 3.28, "optB88-vdW": 3.08, "RPBE": 2.74, "range": "0.54 eV, 18% of their mean size (0.27 eV without RPBE)"}, "reaction_energy_eV": {"rev-vdW-DF2": 2.81, "r²SCAN+rVV10": 3.04, "optB88-vdW": 2.88, "RPBE": 2.71, "range": "0.33 eV, 12% of their mean size (0.23 eV without RPBE)", "signs": "agree"}, "rates": {"about": "By transition-state theory, at kT/h over the highest in free energy of the top and the two sides, with no tunnelling, diffusion or count of equivalent paths. Where two fragments meet, a constant is per site, and is to be multiplied by both coverages. The adsorbate's atoms vibrate harmonically on a rigid slab, with imaginary modes and those under 50 cm⁻¹ raised to that, which understates the entropy of what is loosely bound.", "°C": [200, 300, 400], "forward": {"rev-vdW-DF2_zero_point_change_to_the_top_eV": -0.03, "rev-vdW-DF2_prefactor_over_the_top_at_300_°C_per_s": "9.6e+13", "log10_rate_constant_per_s": {"rev-vdW-DF2": [-17.9, -12.3, -8.3], "r²SCAN+rVV10": [-20.8, -14.6, -10.3], "optB88-vdW": [-18.6, -12.8, -8.8], "RPBE": [-15.0, -9.9, -6.3], "range": [5.8, 4.7, 4.0], "range_without_RPBE": [2.9, 2.3, 2.0]}}, "backward": {"rev-vdW-DF2_zero_point_change_to_the_top_eV": -0.03, "rev-vdW-DF2_prefactor_over_the_top_at_300_°C_per_s": "7.2e+12", "log10_rate_constant_per_s": {"rev-vdW-DF2": [11.0, 11.3, 11.6], "r²SCAN+rVV10": [10.6, 11.0, 11.3], "optB88-vdW": [11.1, 11.4, 11.7], "RPBE": [12.8, 12.8, 12.8], "range": [2.2, 1.8, 1.5], "range_without_RPBE": [0.5, 0.4, 0.4]}}}, "in_rev-vdW-DF2": {"apart": {"ScBr*": "Sc to 3 Al and 1 Sc; Br to 1 Sc", "H*": "H to 2 Al and 1 Sc", "Sc*": "Sc to 3 Al", "HBr*": "Br to 1 Sc"}, "along_the_path": {"before": {"eV_against_the_top_on_the_structures_mesh": -2.93, "parting_Sc1–Br2_Å": 2.54, "forming_Br2–H3_Å": 3.17, "bonded": "Sc to 3 Al and 1 Sc; Br to 1 Sc; H to 2 Al and 1 Sc"}, "top": {"eV_against_the_top_on_the_structures_mesh": 0.0, "parting_Sc1–Br2_Å": 6.87, "forming_Br2–H3_Å": 1.46, "bonded": "Sc to 3 Al"}}, "at_the_top": {"bonds_to_the_slab_Å": {"Sc1–Al(s)": [2.71, 2.73, 2.73]}, "own_bonds_Å": {"Br2–H3": 1.46}, "bader_charge_e": 0.82, "bader_charges_e": {"Sc1": 0.95, "Br2": -0.23, "H3": 0.09}, "work_function_eV": {"clean": 4.43, "with_it": 3.84}, "largest_move_of_a_slab_atom_Å": 0.18, "wavenumbers_cm-1": "184i 12i 4i 27 108 111 170 226 2121", "structure_Å": "Sc1 0.00 0.00 1.95; Br2 0.07 -6.63 3.75; H3 0.34 -6.15 2.40; Al(s) -0.03 1.74 -0.12; Al(s) 1.52 -0.94 -0.11; Al(s) -1.56 -0.93 -0.10"}}, "run_times": ["a search for a fragment's poses with the learned potential PET-MAD (66 atoms): 123 s on 16 vCPUs (AMD EPYC).", "a search for a step's saddles with the learned potential PET-MAD (67 atoms): 2,473 s on 16 vCPUs (AMD EPYC).", "rev-vdW-DF2 search for a saddle and its ends in our DFT code, with the learned potential PET-MAD choosing the steps (67 atoms): 838 s on 16 vCPUs (AMD EPYC).", "rev-vdW-DF2 relaxation of a slab in our DFT code (64 atoms): 17 s on 16 vCPUs (AMD EPYC).", "rev-vdW-DF2 single point on a slab in our DFT code, with a search for lower electronic states, 3 runs (64 to 67 atoms): 16 to 247 s each on 16 vCPUs (AMD EPYC).", "r²SCAN+rVV10 single point on a slab in our DFT code, with a search for lower electronic states, 2 runs (64 to 67 atoms): 87 to 94 s each on 16 vCPUs (AMD EPYC).", "optB88-vdW single point on a slab in our DFT code, with a search for lower electronic states, 2 runs (64 to 67 atoms): 23 to 43 s each on 16 vCPUs (AMD EPYC).", "RPBE single point on a slab in our DFT code, with a search for lower electronic states, 2 runs (64 to 67 atoms): 19 to 23 s each on 16 vCPUs (AMD EPYC).", "searches for saddles and their ends with a learned potential, and not DFT (67 atoms): 24 s on one shared H100.", "rev-vdW-DF2 force constants of an adsorbate by finite differences in our DFT code (67 atoms): 195 s on 16 vCPUs (AMD EPYC)."]}